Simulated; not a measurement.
{"formula": "Mg2RhIr", "space_group": "Cm", "property": "optical response and colour of a metal", "method": {"name": "r²SCAN", "program": "dft", "known_error": "In our tests on 21 metals, its reflectance near 633 nm missed the measured one by 4 percentage points in the median, but by 19 to 28 in copper, TiN and AuAl₂, and in an earlier test by 38 in VN."}, "notes": ["The spectrum is that of independent particles, without local fields or spin–orbit coupling. The free electrons' damping isn't calculated, but taken as 0.1 eV. The transitions between bands are smeared by 0.1 eV, and their lifetimes, which would smooth peaks and dips, are left out.", "A reflectance is a flat surface's at normal incidence, and the colour is that of its mirror reflection in daylight. They and ε are means over polarisations. The film is free-standing and has that mean ε, and the sunlight is AM1.5G. The sphere is far smaller than the wavelength, and a value for a range is a mean over photon energy.", "The lowest plasmon is taken as the first energy at which ε₁ rises through zero with an ε₂ under 2, or under 5 if that zero is sharp. The strongest peak of energy loss can lie far higher. Over 8 eV ε₁ often grazes zero, so the plasmon can be many eV wide, and another zero could have counted. Its energy hasn't been tested against measurement."], "structure": {"cell": {"a": 9.895, "b": 2.867, "c": 4.637, "beta": 111.65}, "sites": [["Mg", "2a", 0, 0, 0], ["Mg", "2a", 0.2174, 0, 0.6068], ["Rh", "2a", 0.4671, 0, 0.4915], ["Ir", "2a", 0.7503, 0, 0.1181]], "relaxed_in": "r²SCAN", "starting_structure": "a calculated one from the Alexandria database"}, "values": {"unscreened_plasma_energy_of_free_electrons_eV": 4.25, "least_unscreened_plasma_energy_over_polarisations_eV": 3.28, "polarisation_of_plasmon_and_onset": "in the direction in which the crystal conducts best", "lowest_plasmon_eV": 12.99, "interband_onset_eV": null, "reflectance_percent": {"450 nm": 62, "550 nm": 60, "633 nm": 56, "650 nm": 56}, "permittivity_at_633_nm": {"ε1": 4.6, "ε2": 27}, "interband_ε2": {"0.5 eV": 25, "0.75 eV": 24, "1 eV": 23, "1.25 eV": 23, "1.5 eV": 28, "2 eV": 27, "3 eV": 14, "5 eV": 7.0}, "colour_CIELAB": {"L*": 81, "a*": -2, "b*": -3, "C*": 3}, "sunlight_absorbed_by_an_opaque_piece_percent": 42, "daylight_through_a_10_nm_film_percent": 16, "width_of_hyperbolic_range_eV": 0.0, "absorption_of_a_small_sphere_in_water_um2_per_um3": {"400 to 700 nm": 12, "700 to 1350 nm": 4.1}, "mean_interband_ε2_from_800_to_2500_nm": 24}, "ground_state": {"method": "r²SCAN", "program": "dft", "energy_above_hull_meV_per_atom": 31, "magnetic_order": "none"}, "notes_on_the_results": {"notes": ["The free electrons' plasma energy is 4.25 eV (5.1 along b, 4.2 at 34° from c and 3.3 at 55° from a). The plasmon is given for light polarised in the direction in which the crystal conducts best. That polarisation's ε₁ first rises through zero at 4.24 eV, but with an ε₂ of 6.5 that is too damped to count as a plasmon. The lowest zero that is sharp, or has little loss, is the plasmon at 12.99 eV.", "Up to 8 eV, the mean ε₂ of the transitions between bands has a local peak of 28 at 1.6 eV. For light polarised in the direction in which the crystal conducts best, the ε₂ of the transitions between bands is already over 1 at 0.3 eV, the lowest energy that is looked at, so no onset is given. A clear window, in which it stays under 1 just above the plasmon, is looked for only where the plasmon lies under 5 eV.", "At 633 nm, by axis, ε is −0.17 + 26i along b, 5.9 + 27i at 52° from a and 8.2 + 29i at 31° from c. Depending on the polarisation, the reflectance runs from 55 to 58%, a contrast of 3 points.", "The absorption of a small sphere of it in water has no strong, clear peak between 0.5 and 5 eV, but rises to 68 μm² per μm³ by 5 eV. The sphere's plasmon needs ε₁ near −3.5 and a small ε₂.", "From 0.59 eV to 2.44 eV, ε₁ is negative for one polarisation and positive for another, and that is the widest of several such stretches. But to count as hyperbolic it has to be larger in size than ε₂ in both, and no such range is 0.05 eV wide. Within that stretch it comes nearest at 0.78 eV, where ε is −14 + 40i along b and 9.8 + 29i at 47° from c."]}, "run_times": {"this_property": ["r²SCAN single point with independent-particle optics (4 atoms, 1,024 k-points, 58 bands, k·p interpolation between the k-points): 96 s on 4 vCPUs (AMD EPYC)."]}}